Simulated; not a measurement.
{"formula": "La2MoO6", "space_group": "I-42m", "property": "core-level shift in X-ray photoemission", "of": {"line": "Mo 3d", "reference": "molybdenum, in space group 229"}, "method": {"name": "r²SCAN without spin–orbit coupling, with a core electron taken out of one atom in a supercell of 72 atoms, and the valence electrons relaxed (ΔSCF). Our own script subtracts the reference crystal's result", "program": "VASP 6.6.1, with our DFT code and pydefect 0.10.1 for a charged supercell's images", "known_error": "In our tests on 16 lines of oxides with a gap, 11 shifts were 0.4 to 1.5 eV above the measured ones, by 1.1 on average, and the others, which were Ti's and those of the narrow-gap Bi₂O₂Se, were up to 0.8 below them."}, "notes": ["The hole leaves the supercell charged. The screening part includes a correction of +0.42 eV for its periodic images, with the electrons' permittivity of 3.9 that our DFT code gives in r²SCAN.", "Counted from the valence band's top, as the known error's measurements of such crystals are too, a shift tells as much of that top as of the atom's charge. Counted from the Fermi level, as most spectra are, the line would lie higher by up to that top's real distance from the conduction band. The top is r²SCAN's, whose error differs between kinds of state, so a small shift between two crystals with unlike tops may be the functional's.", "A positive shift is a higher binding energy than the reference's. The initial-state part is from the level's depth in the ground state, and the screening part is positive where the hole is screened less well than in the reference. Satellites, vibrations and surfaces are left out.", "The level's depth is from the crystal's own cell, and the screening part from two runs of the supercell with the same settings, with the hole and without. There the hole's atom is a species of its own, and the others may have softer PAW files.", "The reference was calculated at its measured structure.", "The remaining notes are on the crystal's structure and ground state.", "A real form can lie above another if it is made at high pressure or temperature. DFT can also misrank two forms, as r²SCAN puts rutile above anatase, and hcp Co above bcc.", "In a wide-gap oxide of Ti, V, Nb, Ta, Mo or W, the gap in r²SCAN is typically 0 to 15% below the measured edge of absorption, by our tests."], "caution": "The crystal's structure or ground state is in some doubt; see the notes after the results.", "values": {"binding_energy_from_the_valence_band_top_eV": 229.73, "binding_energy_shift_eV": 1.83, "initial_state_part_eV": -0.2, "screening_part_eV": 2.03, "counted_from": "the valence band's top", "reference_counted_from": "the Fermi level"}, "structure": {"cell": {"a": 4.289, "c": 16.211}, "sites": [["La", "4e", 0, 0, 0.3202], ["Mo", "2a", 0, 0, 0], ["O", "4d", 0, 0.5, 0.25], ["O", "8i", 0.231, 0.231, 0.0662]], "relaxed_in": "r²SCAN", "starting_structure": "a calculated one from the Materials Project"}, "ground_state": {"method": "r²SCAN", "program": "our DFT code", "energy_above_hull_meV_per_atom": 84, "magnetic_order": "none"}, "notes_on_the_results": {"notes": ["The remaining notes are on the crystal's structure and ground state.", "The crystal lies 84 meV per atom above another structure of this formula, one from the Materials Project in space group I4_1/acd."]}, "run_times": {"this_property": ["Our DFT code, r²SCAN DFPT permittivity and Born charges with their ground state (9 atoms, 64 k-points, 64-point k-mesh for the density and further k-points of its own for the field's response): 14 s on 4 vCPUs (Intel Xeon).", "pydefect, image-charge correction: 2 s on 4 vCPUs (AMD EPYC).", "Its runs, timed or not, include those on its reference."]}}